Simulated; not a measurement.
{"formula": "FeRhIr2", "space_group": "C2/m", "property": "relaxed structure and formation energy", "method": {"name": "r²SCAN", "program": "dft", "known_error": "On magnetic metals in our tests, it missed measured formation enthalpies by 0.08 eV per atom and volumes by 2% on average. Its competing phases and elements may have used any of our builds. Put on one zero, their energies agreed within 0.13 meV per atom in nine of ten, but about one magnetic run in fifty ended in another state."}, "notes": ["A learned potential took the relaxation's first steps, and DFT finished it. No distortion of lower symmetry was looked for, except any that an order of spins or orbitals brings, so the crystal may be unstable against one.", "The values with spin–orbit coupling rest on a further run, with no atom moved and the spins started along c. All the others leave it out.", "The hull is built from a list of measured and predicted phases of these elements, in the same method. Most of those were relaxed by a learned potential and then loosely by DFT, which in a few left the potential's cell as it was.", "In our tests the cohesive energies of 22 transition metals missed by 0.4 eV per atom on average, and a compound carries its elements' errors in proportion.", "The states at the Fermi level are averaged over about 0.1 eV.", "The formation energy is relative to ferromagnetic bcc Fe, fcc Rh and fcc Ir.", "Our list of phases has no other structure of this formula, so none was compared.", "r²SCAN puts the magnetic metals Cr, Fe and Co too low in energy beside many of their compounds, so one that has been made can seem unstable, most of all where that element is among its competing phases. In our tests, the formation energies of CoSb, Co₂P, Zr₂Co, HfCo₂, FeGe, FeSi and Cr₃Si lay about 0.1 to 0.2 eV per atom above measured ones, but those of Pt's alloys with Cr or Fe (CrPt₃, FePt, FePt₃ and Fe₃Pt) lay about as far below.", "r²SCAN can give a metal moments that are too large, or that the real one lacks, and can choose the wrong order."], "values": {"formation_energy_eV_per_atom": -0.109, "energy_above_hull_meV_per_atom": 19, "cohesive_energy_eV_per_atom": 6.2, "band_gap_eV": 0.0, "states_at_fermi_level_per_eV_per_atom": 0.78, "unenhanced_sommerfeld_coefficient_mJ_per_K2_per_mol_of_atoms": 1.83, "density_g_per_cm3": 16.49, "volume_Å3_per_atom": 13.68, "magnetic_order": "antiferromagnetic", "kind_of_order_is_decided_in_this_method": true, "net_moment_μB_per_formula_unit": 0.0, "formation_energy_with_spin_orbit_eV_per_atom": -0.115, "band_gap_with_spin_orbit_eV": 0.0, "states_at_fermi_level_with_spin_orbit_per_eV_per_atom": 0.8, "dimensions_of_bonding": 3, "is_polar": false, "nearest_neighbours_Å": {"Fe–Ir": 2.64, "Rh–Ir": 2.68}, "neighbours": {"Fe": "6 Ir (4 at 2.64 and 2 at 2.71 Å), 4 Rh at 2.69 Å and 2 Fe at 2.70 Å [cuboctahedron]", "Rh": "6 Ir (2 at 2.68 and 4 at 2.69 Å), 4 Fe at 2.69 Å and 2 Rh at 2.70 Å [cuboctahedron]", "Ir": "3 Fe (2 at 2.64 and 1 at 2.71 Å), 6 Ir (2 at 2.67 and 4 at 2.70 Å) and 3 Rh (1 at 2.68 and 2 at 2.69 Å) [cuboctahedron]"}, "lowest_mixture_of_other_formulas": [{"formula": "FeIr7", "space_group": "Fm-3m", "share_of_atoms": 0.444, "formation_energy_eV_per_atom": -0.071, "structure_is_from": "Alexandria"}, {"formula": "FeRh", "space_group": "Pm-3m", "share_of_atoms": 0.389, "formation_energy_eV_per_atom": -0.235, "structure_is_from": "the Materials Project"}, {"formula": "RhIr2", "space_group": "Immm", "share_of_atoms": 0.167, "formation_energy_eV_per_atom": -0.027, "structure_is_from": "Alexandria"}], "energy_above_that_mixture_meV_per_atom": 19}, "structure": {"cell": {"a": 8.886, "b": 2.703, "c": 4.642, "beta": 101.1}, "sites": [["Fe", "2a", 0, 0, 0], ["Rh", "2d", 0, 0.5, 0.5], ["Ir", "4i", 0.2533, 0, 0.7532]], "relaxed_in": "r²SCAN", "before_relaxation": {"source": "a calculated one from the Alexandria database", "space_group": "C2/m", "cell": {"a": 8.935, "b": 2.717, "c": 4.674, "beta": 100.81}, "sites": [["Fe", "2a", 0, 0, 0], ["Rh", "2d", 0, 0.5, 0.5], ["Ir", "4i", 0.2531, 0, 0.7543]]}}, "run_times": {"relaxation_and_ground_state": ["The learned potential PET-OMat, first guess at the structure, which DFT may not use (4 atoms): 10 s on 4 vCPUs (AMD EPYC).", "r²SCAN single point, 7 runs (4 atoms): from 11 s (900 k-points, light settings) to 35 s (960 k-points, spin-polarised, light settings) on 4 vCPUs (Intel Xeon), summing to 2.7 min.", "r²SCAN single point, 15 runs (spin-polarised): from 5 s (8 atoms, 480 k-points, light settings) to 51 s (16 atoms, 256 k-points, light settings) on 16 vCPUs, summing to 5.0 min.", "r²SCAN relaxation, 8 runs (spin-polarised): from 9 s (8 atoms, 384 k-points, 5 steps) to 63 s (16 atoms, 168 k-points, 5 steps) on 16 vCPUs, summing to 3.3 min.", "r²SCAN single point with band energies (16 atoms, 432 k-points, bands at 248 k-points, spin-polarised): 1.9 min on 16 vCPUs (Intel Xeon).", "r²SCAN single point with density of states (16 atoms, 90 k-points, 720-point k-mesh for the density of states, spin-polarised): 20 s on 16 vCPUs (AMD EPYC).", "r²SCAN+SOC single point with density of states (16 atoms, 90 k-points, 720-point k-mesh for the density of states): 4.0 min on 16 vCPUs (Intel Xeon).", "Together these used 4.1 vCPU-hours."]}}